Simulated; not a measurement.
{"formula": "Ba3ZrNb4O15", "space_group": "P4bm", "property": "spin–orbit splittings at the band edges", "method": {"name": "r²SCAN with spin–orbit coupling", "program": "dft", "known_error": "In our tests on 11 semiconductors with no atom heavier than tellurium, r²SCAN's split-off energies were typically 5% under the measured ones (in Carrier and Wei, arXiv:cond-mat/0403409), while its gaps are usually too narrow, and its spin splittings have had only one test against measurement (Sakano et al., arXiv:1205.3005)."}, "notes": ["The bands, and so the gap, were made self-consistent with spin–orbit coupling, with no atom moved.", "Coordinates of k are in the reciprocal axes of the conventional cell.", "The remaining notes are on the crystal's structure and ground state.", "The gap in r²SCAN is typically 20 to 30% too narrow, by our tests."], "structure": {"cell": {"a": 12.666, "c": 4.074}, "sites": [["Ba", "2a", 0, 0, 0], ["Ba", "4c", 0.1686, 0.6686, -0.0066], ["Zr", "2b", 0.5, 0, 0.479], ["Nb", "8d", 0.0758, 0.2134, 0.5195], ["O", "2b", 0.5, 0, 0.9774], ["O", "4c", 0.2821, 0.7821, 0.4782], ["O", "8d", 0.0109, 0.665, 0.4753], ["O", "8d", 0.0675, 0.8628, 0.4783], ["O", "8d", 0.0803, 0.2059, 0.9751]], "relaxed_in": "r²SCAN", "starting_structure": "a calculated one from the Materials Project"}, "values": {"r²SCAN_gap_without_the_coupling_eV": 2.67, "r²SCAN_gap_with_the_coupling_eV": 2.66, "valence_top_at": "near k = (0.17, 0.17, 0)", "conduction_bottom_at": "near k = (0.17, 0.17, 0)", "valence_spin_splitting_meV": 2, "valence_spin_splitting_coefficient_α_eV_Å": "under 0.05", "conduction_spin_splitting_meV": 7}, "ground_state": {"method": "r²SCAN", "program": "dft", "energy_above_hull_meV_per_atom": 30, "magnetic_order": "none"}, "notes_on_the_results": {"notes": ["Without the coupling, neither edge is a threefold level that lies clear of the other bands, so no split-off energy is given.", "Spins at the valence edge: the band's two branches lie 2.4 meV apart. The edge lies 0.117 Å⁻¹ from Γ, where time reversal makes them meet, and under 1 meV higher than the band there. Near Γ they have no splitting that is linear in k, or one with a coefficient under 0.05 eV Å. The fit gives about 0.012, which is too small to be resolved here.", "Spins at the conduction edge: the band's two branches lie 7.0 meV apart. The edge lies 0.083 Å⁻¹ from X, where time reversal makes them meet, and 22 meV lower than the band there. That is more than the splitting, so the edge has been moved by something else, and no linear coefficient describes it."]}, "run_times": {"this_property": ["r²SCAN+SOC single point with band energies (46 atoms, 16 k-points, with a search for the band edges over many further k-points): 4.7 min on 16 vCPUs (AMD EPYC)."]}}